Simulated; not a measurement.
{"formula": "C8H11N3O6S", "space_group": "P-1", "property": "Bader charges", "method": {"name": "r²SCAN+rVV10, with Bader's analysis of the density", "program": "our DFT code", "known_error": "In our tests on over 100 crystals, our DFT code's and VASP's mean charges of an element differed by 0.01 e in the median, and by about 0.3 e at most, in perchlorates, where our DFT code's match a calculation with all the electrons."}, "notes": ["Sites are numbered by element in the order of the structure's list, and are given only where an element's atoms differ by 0.05 e or more.", "A Bader charge is not an oxidation state: in a salt it's usually smaller, and in an alloy it also counts how the atoms share the space.", "Our own script averages the atoms' charges, and gives any maximum of the density on a bond between two like atoms of a non-metal or metalloid to those atoms.", "The remaining notes are on the crystal's structure and ground state.", "In a crystal of molecules, the gap in r²SCAN+rVV10 was typically 35 to 45% narrower than by G₀W₀ in our tests."], "structure": {"cell": {"a": 7.324, "b": 8.744, "c": 10.075, "alpha": 84.84, "beta": 74.42, "gamma": 62.41}, "sites": [["C", "2i", 0.0237, 0.2705, 0.003], ["C", "2i", 0.189, 0.7042, 0.6016], ["C", "2i", 0.2085, 0.5399, 0.5849], ["C", "2i", 0.2267, 0.7956, 0.4875], ["C", "2i", 0.2626, 0.4685, 0.4518], ["C", "2i", 0.2851, 0.2948, 0.4359], ["C", "2i", 0.2827, 0.724, 0.3552], ["C", "2i", 0.2987, 0.5631, 0.3374], ["H", "2i", 0.0419, 0.1129, 0.8571], ["H", "2i", 0.0563, 0.4011, 0.1441], ["H", "2i", 0.1449, 0.7594, 0.7041], ["H", "2i", 0.2004, 0.3383, 0.6646], ["H", "2i", 0.2158, 0.9217, 0.5011], ["H", "2i", 0.2652, 0.5586, 0.8836], ["H", "2i", 0.2821, 0.1135, 0.8561], ["H", "2i", 0.2737, 0.694, 0.9936], ["H", "2i", 0.2901, 0.2821, 0.0173], ["H", "2i", 0.3419, 0.5077, 0.235], ["H", "2i", 0.3565, 0.1222, 0.2982], ["O", "2i", 0.113, 0.969, 0.195], ["O", "2i", 0.1749, 0.4527, 0.6982], ["O", "2i", 0.2578, 0.2074, 0.5351], ["O", "2i", 0.3364, 0.2424, 0.3064], ["O", "2i", 0.4486, 0.7189, 0.0929], ["O", "2i", 0.4422, 0.9276, 0.2405], ["N", "2i", 0.1222, 0.1608, 0.8947], ["N", "2i", 0.1326, 0.3204, 0.0596], ["N", "2i", 0.187, 0.668, 0.9437], ["S", "2i", 0.3228, 0.8441, 0.2103]], "relaxed_in": "r²SCAN+rVV10", "starting_structure": "a measured one from the Crystallography Open Database"}, "values": {"mean_charges_e": {"C": 0.48, "H": 0.42, "O": -1.32, "N": -1.33, "S": 3.39}, "charges_of_unlike_sites_e": {"C1": 1.86, "C2": 0.0, "C3": 0.56, "C4": -0.01, "C5": 0.0, "C6": 1.65, "C7": -0.18, "C8": 0.0, "H1": 0.52, "H2": 0.49, "H3": 0.12, "H4": 0.65, "H5": 0.11, "H6": 0.47, "H7": 0.5, "H8": 0.5, "H9": 0.5, "H10": 0.1, "H11": 0.66, "O1": -1.4, "O2": -1.23, "O3": -1.23, "O4": -1.23, "O5": -1.42, "O6": -1.41}, "mean_basin_volumes_Å3": {"C": 8.7, "H": 3.5, "O": 17.3, "N": 16.8, "S": 5.1}}, "ground_state": {"method": "r²SCAN+rVV10", "program": "our DFT code", "energy_above_hull_meV_per_atom": 138, "magnetic_order": "none"}, "notes_on_the_results": {"notes": ["The basins leave out 3% of the cell, where the density is under 0.001 electrons per bohr³.", "The remaining notes are on the crystal's structure and ground state.", "Its volume ends 5% smaller than in the measured structure from which it began. The calculation leaves out thermal and zero-point expansion."]}, "run_times": {"this_property": ["Our DFT code, r²SCAN+rVV10 single point with Bader charges (58 atoms, 75 k-points): 36 s on 16 vCPUs (AMD EPYC)."]}}